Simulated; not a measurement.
{"formula": "C19H16N2OS", "space_group": "P1", "property": "electric field gradients and quadrupole couplings", "method": {"name": "r²SCAN+rVV10", "program": "dft", "known_error": "In our tests on 74 crystals, 83 quadrupole couplings of various elements lay typically 10% from the measured ones, and within 25% four times in five, though small ones can be far off."}, "notes": ["The gradients are for atoms at rest. Vzz is the tensor's principal value of largest size. A coupling is the size of eQVzz/h, for the isotope's tabulated quadrupole moment Q (Stone, IAEA, INDC(NDS)-0833, 2021). A site's number counts its element's sites in the structure's order.", "Our tests had no ²H, and no ¹⁴N in a molecule. Where water or a CH₃, NH₃ or NH₄ group turns, a measured coupling is an average, and can be far smaller.", "The remaining notes are on the crystal's structure and ground state.", "In a crystal of molecules, the gap in r²SCAN+rVV10 was typically 35 to 45% narrower than by G₀W₀ in our tests."], "caution": "Some of these results are doubtful; see the notes after them.", "values": {"sites": {"C1": {"Vzz_1e21_V_per_m2": 3.32, "asymmetry": 0.26}, "C2": {"Vzz_1e21_V_per_m2": 2.76, "asymmetry": 0.14}, "C3": {"Vzz_1e21_V_per_m2": 2.5, "asymmetry": 0.85}, "C4": {"Vzz_1e21_V_per_m2": 2.94, "asymmetry": 0.06}, "C5": {"Vzz_1e21_V_per_m2": 3.05, "asymmetry": 0.24}, "C6": {"Vzz_1e21_V_per_m2": 2.77, "asymmetry": 0.32}, "C7": {"Vzz_1e21_V_per_m2": 3.01, "asymmetry": 0.2}, "C8": {"Vzz_1e21_V_per_m2": 3.15, "asymmetry": 0.15}, "C9": {"Vzz_1e21_V_per_m2": -0.64, "asymmetry": 0.99}, "C10": {"Vzz_1e21_V_per_m2": 3.34, "asymmetry": 0.59}, "C11": {"Vzz_1e21_V_per_m2": 2.88, "asymmetry": 0.48}, "C12": {"Vzz_1e21_V_per_m2": 3.43, "asymmetry": 0.39}, "C13": {"Vzz_1e21_V_per_m2": 2.89, "asymmetry": 0.33}, "C14": {"Vzz_1e21_V_per_m2": 2.48, "asymmetry": 0.61}, "C15": {"Vzz_1e21_V_per_m2": 2.46, "asymmetry": 0.22}, "C16": {"Vzz_1e21_V_per_m2": 2.49, "asymmetry": 0.41}, "C17": {"Vzz_1e21_V_per_m2": 3.13, "asymmetry": 0.24}, "C18": {"Vzz_1e21_V_per_m2": 3.07, "asymmetry": 0.04}, "C19": {"Vzz_1e21_V_per_m2": 2.79, "asymmetry": 0.17}, "H1": {"Vzz_1e21_V_per_m2": 2.87, "asymmetry": 0.05, "isotope": "2H", "quadrupole_coupling_size_MHz": 0.198, "highest_NQR_line_MHz": 0.151}, "H2": {"Vzz_1e21_V_per_m2": 2.89, "asymmetry": 0.07, "isotope": "2H", "quadrupole_coupling_size_MHz": 0.2, "highest_NQR_line_MHz": 0.153}, "H3": {"Vzz_1e21_V_per_m2": 2.89, "asymmetry": 0.06, "isotope": "2H", "quadrupole_coupling_size_MHz": 0.2, "highest_NQR_line_MHz": 0.153}, "H4": {"Vzz_1e21_V_per_m2": 2.78, "asymmetry": 0.06, "isotope": "2H", "quadrupole_coupling_size_MHz": 0.192, "highest_NQR_line_MHz": 0.147}, "H5": {"Vzz_1e21_V_per_m2": 2.7, "asymmetry": 0.01, "isotope": "2H", "quadrupole_coupling_size_MHz": 0.186, "highest_NQR_line_MHz": 0.14}, "H6": {"Vzz_1e21_V_per_m2": 2.84, "asymmetry": 0.07, "isotope": "2H", "quadrupole_coupling_size_MHz": 0.196, "highest_NQR_line_MHz": 0.151}, "H7": {"Vzz_1e21_V_per_m2": 2.6, "asymmetry": 0.06, "isotope": "2H", "quadrupole_coupling_size_MHz": 0.18, "highest_NQR_line_MHz": 0.137}, "H8": {"Vzz_1e21_V_per_m2": 2.61, "asymmetry": 0.07, "isotope": "2H", "quadrupole_coupling_size_MHz": 0.181, "highest_NQR_line_MHz": 0.138}, "H9": {"Vzz_1e21_V_per_m2": 2.88, "asymmetry": 0.05, "isotope": "2H", "quadrupole_coupling_size_MHz": 0.199, "highest_NQR_line_MHz": 0.152}, "H10": {"Vzz_1e21_V_per_m2": 2.76, "asymmetry": 0.02, "isotope": "2H", "quadrupole_coupling_size_MHz": 0.191, "highest_NQR_line_MHz": 0.144}, "H11": {"Vzz_1e21_V_per_m2": 2.84, "asymmetry": 0.06, "isotope": "2H", "quadrupole_coupling_size_MHz": 0.196, "highest_NQR_line_MHz": 0.15}, "H12": {"Vzz_1e21_V_per_m2": 3.73, "asymmetry": 0.15, "isotope": "2H", "quadrupole_coupling_size_MHz": 0.258, "highest_NQR_line_MHz": 0.203}, "H13": {"Vzz_1e21_V_per_m2": 2.85, "asymmetry": 0.04, "isotope": "2H", "quadrupole_coupling_size_MHz": 0.197, "highest_NQR_line_MHz": 0.15}, "H14": {"Vzz_1e21_V_per_m2": 2.87, "asymmetry": 0.07, "isotope": "2H", "quadrupole_coupling_size_MHz": 0.199, "highest_NQR_line_MHz": 0.152}, "H15": {"Vzz_1e21_V_per_m2": 3.19, "asymmetry": 0.12, "isotope": "2H", "quadrupole_coupling_size_MHz": 0.221, "highest_NQR_line_MHz": 0.172}, "H16": {"Vzz_1e21_V_per_m2": 2.86, "asymmetry": 0.06, "isotope": "2H", "quadrupole_coupling_size_MHz": 0.197, "highest_NQR_line_MHz": 0.151}, "O": {"Vzz_1e21_V_per_m2": -16.4, "asymmetry": 0.94, "isotope": "17O", "quadrupole_coupling_size_MHz": 10.2, "highest_NQR_line_MHz": 2.71}, "N1": {"Vzz_1e21_V_per_m2": -5.12, "asymmetry": 0.54, "Vzz_axis": "at 88° to the line to its nearest atom, an H", "isotope": "14N", "quadrupole_coupling_size_MHz": 2.53, "highest_NQR_line_MHz": 2.24}, "N2": {"Vzz_1e21_V_per_m2": -9.4, "asymmetry": 0.24, "Vzz_axis": "at 57° to its shortest bond (to C)", "isotope": "14N", "quadrupole_coupling_size_MHz": 4.64, "highest_NQR_line_MHz": 3.76}, "S": {"Vzz_1e21_V_per_m2": -20.1, "asymmetry": 0.84, "isotope": "33S", "quadrupole_coupling_size_MHz": 33.7, "highest_NQR_line_MHz": 18.7}}}, "structure": {"cell": {"a": 4.389, "b": 6.881, "c": 12.756, "alpha": 76.65, "beta": 87.67, "gamma": 85.85}, "sites": [["C", "1a", 0, 0, 0], ["C", "1a", 0.002, 0.238, 0.3586], ["C", "1a", 0.1258, 0.6887, 0.945], ["C", "1a", 0.151, 0.8077, 0.0219], ["C", "1a", 0.2776, 0.496, 0.963], ["C", "1a", 0.3244, 0.7298, 0.1148], ["C", "1a", 0.4447, 0.425, 0.0542], ["C", "1a", 0.4684, 0.5419, 0.1308], ["C", "1a", 0.4999, 0.7127, 0.4285], ["C", "1a", 0.513, 0.6737, 0.5519], ["C", "1a", 0.5353, 0.8848, 0.5731], ["C", "1a", 0.6356, 0.9963, 0.7381], ["C", "1a", 0.6772, 0.896, 0.3902], ["C", "1a", 0.7048, 0.9932, 0.4736], ["C", "1a", 0.8106, 0.9713, 0.2898], ["C", "1a", 0.8155, 0.9339, 0.839], ["C", "1a", 0.8311, 0.0637, 0.9093], ["C", "1a", 0.8664, 0.1637, 0.4592], ["C", "1a", 0.9732, 0.1428, 0.2746], ["H", "1a", 0.0231, 0.097, 0.0548], ["H", "1a", 0.0829, 0.2029, 0.1974], ["H", "1a", 0.1338, 0.3693, 0.346], ["H", "1a", 0.258, 0.4089, 0.9029], ["H", "1a", 0.2619, 0.743, 0.4035], ["H", "1a", 0.3404, 0.8209, 0.1732], ["H", "1a", 0.3071, 0.9588, 0.5774], ["H", "1a", 0.3124, 0.6018, 0.5919], ["H", "1a", 0.5599, 0.2767, 0.0687], ["H", "1a", 0.5947, 0.5824, 0.3999], ["H", "1a", 0.6016, 0.4815, 0.2021], ["H", "1a", 0.7209, 0.4311, 0.6349], ["H", "1a", 0.715, 0.2111, 0.8884], ["H", "1a", 0.7953, 0.895, 0.2247], ["H", "1a", 0.8255, 0.7483, 0.7002], ["H", "1a", 0.8924, 0.2369, 0.5246], ["O", "1a", 0.7849, 0.5567, 0.5895], ["N", "1a", 0.6814, 0.8716, 0.6736], ["N", "1a", 0.9594, 0.7548, 0.8552], ["S", "1a", 0.3965, 0.2024, 0.7127]], "relaxed_in": "r²SCAN+rVV10", "starting_structure": "a measured one from the Crystallography Open Database"}, "ground_state": {"method": "r²SCAN+rVV10", "program": "dft", "energy_above_hull_meV_per_atom": 185, "magnetic_order": "none"}, "notes_on_the_results": {"notes": ["By Löwdin's projections, N1's p orbital along the axis of Vzz holds 1.50 electrons, and the two across it 1.25 each on average; N2's p orbital along the axis of Vzz holds 1.61 electrons, and the two across it 1.15 each on average. These counts move charge from anions to cations, so they compare only between sites with like neighbours, and to about 0.03 electron. In our tests such counts followed large changes of a gradient, but not always those of about 10%.", "Where the asymmetry is near 1, Vzz's sign and axis say little."]}, "run_times": {"this_property": ["r²SCAN+rVV10 single point with electric field gradients (39 atoms, 120 k-points): 21 s on 16 vCPUs (AMD EPYC).", "r²SCAN+rVV10 single point (39 atoms, 120 k-points): 32 s on 16 vCPUs (AMD EPYC).", "Together these used 14 vCPU-minutes."]}}